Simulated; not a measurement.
{"formula": "CaVP2O7", "space_group": "P-1", "property": "electronic permittivity and Born charges", "method": {"name": "HSE06 perturbation theory, with the ions held, on the structure from r²SCAN+U (U = 1 eV on V), in its magnetic order", "program": "dft", "known_error": "In our tests of HSE06 on 15 magnetic insulators, beside four in which it gave no value or didn't finish, the electronic permittivity was typically 6% from the measured one, and no crystal's mean error was much over 10%, except in two compounds of Eu, whose values were 20 and 51% too high."}, "notes": ["The indices and the reflectance, at normal incidence, hold well below the gap and above the vibrations, and the polarisability is by Clausius and Mossotti's relation. A single permittivity is a mean over directions, and the single index and the reflectance follow from the mean electronic permittivity. The principal indices are listed lowest first, and the birefringence is their spread.", "Tensors have x along a and y in the plane of a and b, and a Born tensor is that of the atom at its site's listed position, with a row for each direction of the field. An element's sites are numbered in the structure's order.", "The structure's stability wasn't tested in HSE06.", "The remaining notes are on the crystal's structure and ground state.", "In our tests on oxides, the gap in r²SCAN with a U missed measured ones by 0.5 eV on average, and was about as often too wide as too narrow.", "r²SCAN+U can choose the wrong magnetic order, or give one to a crystal that really has none."], "caution": "The crystal's structure or ground state is in some doubt; see the notes after the results.", "structure": {"cell": {"a": 6.606, "b": 6.59, "c": 6.493, "alpha": 82.97, "beta": 87.29, "gamma": 66.02}, "sites": [["Ca", "2i", 0.1896, 0.2636, 0.3715], ["V", "2i", 0.2224, 0.8988, 0.8509], ["P", "2i", 0.2585, 0.7646, 0.3572], ["P", "2i", 0.3215, 0.3631, 0.8725], ["O", "2i", 0.1388, 0.9457, 0.178], ["O", "2i", 0.1403, 0.6182, 0.4351], ["O", "2i", 0.1468, 0.6003, 0.8733], ["O", "2i", 0.2571, 0.2079, 0.7636], ["O", "2i", 0.3051, 0.8839, 0.5248], ["O", "2i", 0.4239, 0.2578, 0.086], ["O", "2i", 0.4844, 0.6002, 0.2684]], "relaxed_in": "r²SCAN+U (U = 1 eV on V)", "starting_structure": "a calculated one from the Materials Project"}, "values": {"electronic_permittivity": 2.85, "refractive_index": 1.69, "principal_refractive_indices": [1.676, 1.688, 1.696], "birefringence": 0.02, "reflectance_below_the_gap": 0.065, "electronic_polarisability_Å3_per_formula_unit": 11.7, "electronic_permittivity_tensor": [[2.81, 0.01, 0], [0.01, 2.88, 0], [0, 0, 2.85]], "born_charges_e": [{"site": "Ca", "mean": 2.53, "tensor": [[2.5, 0.11, -0.05], [0.09, 2.55, 0], [-0.17, 0.05, 2.55]]}, {"site": "V", "mean": 2.14, "tensor": [[2.12, 0.05, -0.04], [0.07, 2.19, -0.02], [0.08, 0.01, 2.13]]}, {"site": "P1", "mean": 3.61, "tensor": [[3.54, -0.34, -0.05], [0.18, 3.5, -0.12], [-0.06, 0.13, 3.79]]}, {"site": "P2", "mean": 3.61, "tensor": [[3.55, 0.18, 0.03], [-0.3, 3.73, 0.26], [0.01, -0.16, 3.54]]}, {"site": "O1", "mean": -1.69, "tensor": [[-1.46, 0.42, -0.25], [0.32, -1.55, 0.33], [-0.22, 0.34, -2.06]]}, {"site": "O2", "mean": -1.7, "tensor": [[-1.93, -0.46, 0.32], [-0.5, -1.77, 0.15], [0.39, 0.15, -1.4]]}, {"site": "O3", "mean": -1.66, "tensor": [[-1.42, 0.16, -0.08], [0.13, -2.42, 0.08], [-0.09, 0.06, -1.13]]}, {"site": "O4", "mean": -1.66, "tensor": [[-1.61, -0.74, -0.36], [-0.6, -1.92, -0.25], [-0.2, -0.14, -1.46]]}, {"site": "O5", "mean": -1.7, "tensor": [[-1.26, -0.2, -0.23], [-0.27, -1.62, -0.34], [-0.26, -0.48, -2.21]]}, {"site": "O6", "mean": -1.67, "tensor": [[-1.63, 0.23, -0.17], [0.32, -1.26, 0.22], [-0.3, 0.37, -2.12]]}, {"site": "O7", "mean": -1.81, "tensor": [[-2.39, 0.57, 0.87], [0.55, -1.42, -0.29], [0.85, -0.31, -1.61]]}]}, "ground_state": {"method": "r²SCAN+U", "program": "dft", "energy_above_hull_meV_per_atom": 0, "magnetic_order": "antiferromagnetic"}, "notes_on_the_results": {"notes": ["The remaining notes are on the crystal's structure and ground state.", "The crystal's relaxation moved far from the starting structure."]}, "run_times": {"this_property": ["HSE06 single point (44 atoms, 9 k-points, spin-polarised): 45 s on 16 vCPUs (AMD EPYC).", "HSE06 DFPT permittivity and Born charges with their ground state (44 atoms, 9 k-points, further k-points of its own for the field's response, spin-polarised): 15 min on 32 vCPUs (Intel Xeon).", "Together these used 8.2 vCPU-hours."]}}